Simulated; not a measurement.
{"film": "amorphous In–Zn oxide (In:Zn = 2:1)", "defect": "one added H", "method": "Plane-wave PAW DFT in VASP 6.6.1, with the potentials In_d, Ga_d_GW, Zn, O and H, at 450 eV, in a periodic amorphous cell of about 72 metal atoms, made self-consistent at the one k-point (¼, ¼, ¼). Each run begins with a rough one in PBEsol, which in a charged cell gives a BRMIX warning, as it starts from neutral atoms. Every run is a single point at a structure that r²SCAN relaxed in our DFT code, in a cell that a learned potential had quenched. A defect's structure is a minimum from a search about one site. It needn't be the lowest there, nor its charge the stable one. The cell has one defect for about 100 O, and a uniform background cancels any charge. Its O are matched to the perfect film's by the least movement, which also names any vacant site, and a distance from the defect is from the nearest of that site and its H. r²SCAN and LAK are meta-GGAs, and HSE06 is a screened hybrid. A shift is a core electron's binding energy, as XPS sees it, less its element's mean in the perfect cell. An initial-state shift has no hole, and is that of the depth of r²SCAN's 1s level, for the metals too. A shift with the hole comes from the cost in total energy of taking an electron from one atom's O 1s, In 3d, Ga 2p or Zn 2p shell and out of the cell, while the valence electrons relax, without spin, and the atoms and the other core electrons are held. That cost less the 1s level's depth is set against its mean over eight O, or two atoms of that metal, drawn at random from the perfect cell, and the difference is added to the initial-state shift. A defect's cell is aligned with the perfect one on the levels of the half of the atoms that lie furthest from the defect. The atoms described are any hydroxyl's O, the nearest metal to any H on metal and, where electrons are trapped, the nearby metal or pair of metals whose spheres gain most s electrons in r²SCAN. Beside an H, those must also match the metals that hold the electrons in our DFT code. If that leaves no O or no metal, the most changed one is added, which is that within 4 Å whose 1s level the defect moves most, up or down. In, Ga and Zn count as bonded to O within 2.65, 2.35 and 2.5 Å, and to H within 2.45, 2.2 and 2.25, and H to O within 1.3.", "film's_making": "The film is modelled by 8 cubic, periodic and stoichiometric cells of 168 atoms, with no surface and no hydrogen of their own. A learned potential cooled each from a melt, at 30 K/ps from 1,900 to 700 K, at no pressure. Most compositions were cooled more slowly, but those like this one then tend to crystallise. r²SCAN relaxed the cells to zero pressure, though a cube keeps a shear stress of about 1 GPa, and aged them: it put a vacancy (neutral, and +2) or a proton at each O, or a hydride beside each metal atom, relaxed, undid that and relaxed again, and kept any form that was over 0.04 eV lower with no O–O or metal–metal bond. A wider search can still find lower ones. A sputtered or ALD film isn't made so, and its structure may differ.", "known_errors": "An initial-state shift can have the wrong sign beside a defect: in our first 450 or so defects, r²SCAN's hole added 0.4 to 1.0 eV at a hydroxyl, and took 0.3 to 1.0 eV from a metal with trapped electrons, 0.2 ± 0.1 from a hydride's metal and 0.1 ± 0.2 from an O beside a vacancy. Beside a charged defect that was alone, with no free carriers, the shifts would be roughly 0.2 eV higher for each positive charge and lower for each negative one, which can be 100% of them, and that isn't added. The few drawn atoms leave the zero of the shifts with a hole unsure by about 0.04 eV, or 8% of a shift of 0.5 eV. In five defects' cells, a cutoff of 600 eV or four k-points moved r²SCAN's shifts by at most 0.01 eV, or 2% of their mean size. Between gases, such shifts were within about 5% of those of PySCF with all electrons, though each metal had only two or three gases. No larger cell was tried, and no second code has repeated a film.", "lab_check": "Against hydroxyls' measured O 1s shifts in eight crystalline hydroxides and oxyhydroxides, r²SCAN's were 14% (0.16 eV) off on average, mostly too small, which passes our bar of 25%. LAK's and HSE06's were 12% off. In amorphous InGaZnO₄, ZnGa₂O₄ and ZnAl₂O₄, seven separations of O 1s from a metal's line, less the same in that metal's own oxide, were 92% (0.23 eV) off in r²SCAN, which misses that bar, though the sources themselves scatter by 0.1 to 0.3 eV. The shifts of metal–metal bonds in GaSe and InSe had the right sign and were 33% too small, but are too few for a test. No shift at a vacancy or a hydride was checked.", "series": "XPS shifts: added H atoms in amorphous In–Zn oxide (In:Zn = 2:1)", "cell": {"name": "cell 7, site 78", "atoms_with_no_defect": "In48 Zn24 O96", "side_Å": 13.01, "film's_density_g/cm³": 6.48}, "charge": "−1", "hydrogen_is": "H on metal", "atoms_within_4_Å_of_the_defect_or_described_below,_by_their_numbers_in_this_cell,_xyz_in_Å": "H 168: 0.00 0.00 0.00; In 29: -0.31 -0.08 1.85; In 32: 1.75 -0.97 -0.34; O 148: -1.39 1.19 -1.47; O 106: 1.81 -0.06 1.67; Zn 53: -2.47 -0.04 -0.51; Zn 68: 2.14 1.68 0.64; O 77: -2.41 -0.11 1.42; O 143: 1.17 -1.07 -2.31; O 78: 0.58 -2.69 0.67; O 154: -1.83 -1.55 -1.57; In 47: -0.70 -0.18 -2.88; Zn 55: -0.89 2.79 -0.66; O 144: 0.82 3.04 0.45; O 156: 3.19 0.64 -0.69; O 127: -0.66 1.69 2.99; In 7: -1.01 -3.37 -0.61; O 136: -0.61 -1.75 3.13", "about_this_form": ["This form came from a search for H on metal, which usually isn't the lowest at this charge: in r²SCAN a hydroxyl beside a metal–metal bond is often lower."], "atoms": [{"line": "O 1s of atom 148", "is": "the most changed O within 4 Å", "neighbours_(and_how_many_O_each_metal_has)": "Zn at 1.86 Å (4 O), Zn at 1.90 Å (4 O), In at 2.09 Å (6 O)", "from_the_defect_Å": 2.34, "in_the_perfect_film": "Zn at 1.90 Å (4 O), Zn at 1.97 Å (4 O), In at 2.19 Å (6 O)", "moved_from_there_Å": 0.93, "initial-state_shift_in_r²SCAN_eV": -0.72, "of_which_the_change_from_the_perfect_film_eV": -0.57, "shift_with_the_hole_eV": {"r²SCAN": -0.6, "LAK": -0.65, "HSE06": -0.67}}, {"line": "In 3d of atom 29", "is": "the nearest metal to an H on metal", "neighbours": "O at 2.12, 2.13, 2.14 and 2.14 Å; H at 1.87 Å; nearest metal In at 3.13 Å", "from_the_defect_Å": 1.87, "in_the_perfect_film": "O at 2.00, 2.06, 2.13 and 2.14 Å; nearest metal Zn at 3.17 Å", "moved_from_there_Å": 0.12, "initial-state_shift_in_r²SCAN_eV": 0.12, "of_which_the_change_from_the_perfect_film_eV": -0.23, "shift_with_the_hole_eV": {"r²SCAN": -0.06, "LAK": -0.08, "HSE06": -0.05}}], "other_atoms_within_4_Å": {"columns": "the atom (and its neighbours), its distance from the defect in Å, its initial-state shift in r²SCAN, and the change in that from the perfect film, in eV", "rows": ["In 32 (5 O and 1 H, was 5 O) 2.03 -0.29 0.01", "O 106 (In2Zn2, was In2Zn) 2.47 -0.14 -0.30", "Zn 53 (4 O) 2.52 -0.22 -0.30", "Zn 68 (4 O) 2.79 0.21 0.23", "O 77 (In2Zn2) 2.80 0.01 -0.21", "O 143 (In3) 2.80 -0.63 -0.10", "O 78 (In3Zn) 2.83 -0.12 -0.12", "O 154 (In2Zn2) 2.87 -0.15 -0.16", "In 47 (6 O) 2.97 -0.58 -0.23", "Zn 55 (4 O) 3.00 0.16 0.08", "O 144 (In2Zn2) 3.18 0.36 0.15", "O 156 (In2Zn2) 3.33 -0.19 -0.03", "O 127 (In4) 3.50 0.42 -0.10", "In 7 (6 O) 3.57 -0.32 -0.04", "O 136 (In2Zn2) 3.64 0.07 0.00"]}, "initial-state_shifts_in_r²SCAN_of_the_cell's_96_O": {"mean_change_from_the_perfect_film_of_the_10_within_4_Å_eV": -0.14, "greatest_eV": {"here": 0.71, "at_the_same_sites_in_the_perfect_film": 0.89}, "number_over_+0.8_eV": {"here": 0, "at_the_same_sites_in_the_perfect_film": 1}}, "rough_addition_to_the_shifts_beside_the_defect_if_it_were_alone,_with_no_background_or_free_carriers,_as_a_point_charge_in_the_film's_calculated_static_permittivity_eV": -0.18, "mean_seconds_for_one_hole_on_16_vCPUs,_with_the_last_two_starting_from_r²SCAN's_orbitals": {"the start in PBEsol": 242, "r²SCAN": 638, "LAK": 588, "HSE06": 2597}, "run_times": ["r²SCAN ground state, with core levels and field gradients, in VASP, 2 runs (168 to 169 atoms): 639 to 932 s each on 16 vCPUs (AMD EPYC).", "single points with a core hole in r²SCAN, then LAK, then HSE06, in VASP, 2 runs (169 atoms): 3,694 to 4,440 s each on 16 vCPUs (AMD EPYC).", "LAK ground state, with core levels and field gradients, in VASP (169 atoms): 1,038 s on 16 vCPUs (AMD EPYC).", "HSE06 ground state, with core levels and field gradients, in VASP (169 atoms): 2,008 s on 16 vCPUs (AMD EPYC)."]}